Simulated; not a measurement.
{"formula": "C16H19BrO3S", "space_group": "P-1", "property": "spin–orbit splittings at the band edges", "method": {"name": "r²SCAN with spin–orbit coupling", "program": "dft", "known_error": "In our tests on 11 semiconductors with no atom heavier than tellurium, r²SCAN's split-off energies were typically 5% under the measured ones (in Carrier and Wei, arXiv:cond-mat/0403409), while its gaps are usually too narrow, and its spin splittings have had only one test against measurement (Sakano et al., arXiv:1205.3005)."}, "notes": ["The bands, and so the gap, were made self-consistent with spin–orbit coupling, with no atom moved.", "The crystal has an inversion, which with time reversal keeps every level twofold, so no band's spins are split.", "Coordinates of k are in the reciprocal axes of the conventional cell.", "The remaining notes are on the crystal's structure and ground state.", "In a crystal of molecules, the gap in r²SCAN+rVV10 was typically 35 to 45% narrower than by G₀W₀ in our tests."], "structure": {"cell": {"a": 6.569, "b": 8.335, "c": 13.875, "alpha": 101.57, "beta": 99.31, "gamma": 91.2}, "sites": [["C", "2i", 0.0311, 0.2128, 0.4172], ["C", "2i", 0.0537, 0.3607, 0.8019], ["C", "2i", 0.0701, 0.2542, 0.1089], ["C", "2i", 0.0847, 0.0339, 0.3868], ["C", "2i", 0.0915, 0.7555, 0.0895], ["C", "2i", 0.0981, 0.3255, 0.9567], ["C", "2i", 0.1167, 0.7308, 0.1906], ["C", "2i", 0.1211, 0.4276, 0.7211], ["C", "2i", 0.1201, 0.8268, 0.9358], ["C", "2i", 0.1875, 0.3329, 0.0552], ["C", "2i", 0.2061, 0.8349, 0.0347], ["C", "2i", 0.2222, 0.3218, 0.4702], ["C", "2i", 0.2557, 0.0225, 0.3237], ["C", "2i", 0.3944, 0.4162, 0.0987], ["C", "2i", 0.3931, 0.307, 0.407], ["C", "2i", 0.4488, 0.1287, 0.3778], ["H", "2i", 0.0013, 0.4051, 0.6553], ["H", "2i", 0.0377, 0.7442, 0.6498], ["H", "2i", 0.0526, 0.042, 0.6538], ["H", "2i", 0.0869, 0.7792, 0.5349], ["H", "2i", 0.1284, 0.2577, 0.1869], ["H", "2i", 0.1405, 0.9861, 0.4537], ["H", "2i", 0.1578, 0.5594, 0.7465], ["H", "2i", 0.1812, 0.4497, 0.4889], ["H", "2i", 0.1999, 0.0584, 0.2526], ["H", "2i", 0.2625, 0.371, 0.7031], ["H", "2i", 0.2818, 0.2856, 0.5406], ["H", "2i", 0.3539, 0.8987, 0.0673], ["H", "2i", 0.3438, 0.356, 0.3397], ["H", "2i", 0.4037, 0.5411, 0.0864], ["H", "2i", 0.4298, 0.421, 0.1788], ["H", "2i", 0.4326, 0.8817, 0.6695], ["H", "2i", 0.4689, 0.6194, 0.552], ["H", "2i", 0.5151, 0.351, 0.0639], ["H", "2i", 0.4879, 0.9144, 0.5544], ["O", "2i", 0.1846, 0.3953, 0.8907], ["O", "2i", 0.3298, 0.7299, 0.3667], ["O", "2i", 0.5034, 0.8184, 0.2379], ["S", "2i", 0.3216, 0.8139, 0.2845], ["Br", "2i", 0.2666, 0.9339, 0.8565]], "relaxed_in": "r²SCAN+rVV10", "starting_structure": "a measured one from the Crystallography Open Database"}, "values": {"r²SCAN_gap_without_the_coupling_eV": 3.48, "r²SCAN_gap_with_the_coupling_eV": 3.48, "valence_top_at": "zone-boundary point k = (0, 0, 0.5)", "conduction_bottom_at": "zone-boundary point k = (0, 0, 0.5)", "valence_spin_splitting_meV": 0, "valence_spin_splitting_coefficient_α_eV_Å": 0, "conduction_spin_splitting_meV": 0, "conduction_spin_splitting_coefficient_α_eV_Å": 0}, "ground_state": {"method": "r²SCAN+rVV10", "program": "dft", "energy_above_hull_meV_per_atom": 164, "magnetic_order": "none"}, "notes_on_the_results": {"notes": ["Without the coupling, neither edge is a threefold level that lies clear of the other bands, so no split-off energy is given."]}, "run_times": {"this_property": ["r²SCAN single point, 2 runs (80 atoms): 10 s (18 k-points) and 31 s (60 k-points) on 16 vCPUs.", "r²SCAN single point with band energies, 2 runs (80 atoms, 18 k-points): 17 s (bands at 24 k-points) and 47 s (bands at 94 k-points) on 16 vCPUs (AMD EPYC).", "r²SCAN+SOC single point with band energies (80 atoms, 18 k-points, with a search for the band edges over many further k-points): 47 s on 16 vCPUs (AMD EPYC).", "Together these used 41 vCPU-minutes."]}}